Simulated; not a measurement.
{"material": "amorphous SiO₂/largely crystalline HfO₂ with an oxide layer of 50% Nb and 50% Zr, at 10.9×10¹⁴ cations/cm²", "family": "thinner and thicker dipole layers between amorphous silica and largely crystalline hafnia", "design": {"dopant": "Zr", "codopant": "Nb", "share": 50, "cations": 12}, "added_cations_1e14_per_cm2": {"Nb": 5.44, "Zr": 5.44}, "method": "Learned potentials made this structure. NEP89 quenched the two films, and PET-MAD relaxed them, and then, with every mass set to 25 u, melted the middle of the stack at 5000 K, held it at 3200 K for 4.5 ps, cooled it to 1400 K in 9 ps and then to 100 K, and relaxed it. r²SCAN at 500 eV (PAW, Γ point, dipole correction) then relaxed it for up to 12 steps, towards 0.12 eV/Å. Atoms tagged 0 stayed where the potentials put them, and those tagged 2 moved as one body. The undoped stacks' and crystalline oxides' values were calculated beforehand in the DFT code, with the same PAW files. A threshold shift is the vacuum step of a blank, which is the same stack with a layer of HfO₂, less this stack's. The blank's layer has as many cations as this one. What HSE06 adds to the blank is taken from a blank with eight. No cell was tested for whether bonds still join the silica to the hafnia.", "check_against_measurements": "At this dose the method failed its check. With La, Al and Y, mean shifts from the blank were 0.37 V off, where predicting no shift gives 0.29, though the three came out in the measured order. From the stack with no layer, which wasn't the check's zero, they were 0.20 V off. The measured values were interpolated or scaled from other doses, and the other elements and quantities are unchecked at this one. No measured shift was compared for Nb. No measured shift was compared for Zr.", "limits": "There is no silicon channel, gate metal or fixed charge, and the layer was put at the interface by hand. The potentials have no explicit long-range electrostatics. PET-MAD's energies favour large dipoles more than r²SCAN's do, so it probably exaggerates differences between layers. The slab's free faces can set its gap. The melt's height is fixed by an assumed volume for each oxide, which the added thickness mostly repeats.", "note": "This is one small glass. Its step scatters from glass to glass by 0.6 to 1.2 V, depending on the layer, so only the mean of many is a prediction. A state's shares are as the DFT code divides it among the atoms, and another division would give other shares.", "zero_of_the_shifts": "The blank only adds HfO₂ to HfO₂, which should shift nothing, yet its vacuum step lies 0.41 ± 0.05 V from that of the stack with no layer, for an unknown cause. So the zero of these shifts is unsure by about that much, and those from the blank were mostly more negative than the measured ones. This layer's mean shift is negative from the blank and positive from the stack with no layer, so the calculation doesn't show which way it moves a threshold.", "threshold_shift_of_all_cells_V": {"mean": -0.252, "standard_error": 0.07, "cells": 127, "mean_from_the_stack_with_no_layer": 0.148}, "r2SCAN": {"vacuum_step_hafnia_less_silica_eV": -1.252, "slab_gap_eV": 3.524, "highest_filled_state_shares": {"O": 0.95, "Si": 0.0, "Hf": 0.04, "Nb": 0.0, "Zr": 0.0}, "lowest_empty_state_shares": {"O": 0.33, "Si": 0.01, "Hf": 0.01, "Nb": 0.63, "Zr": 0.02}, "threshold_shift_V": -1.295, "largest_force_left_eV_per_angstrom": 0.567, "dopants": {"Nb": {"effective_coordination_number": 4.51, "oxygen_bond_angstrom": 1.911, "share_of_its_oxygens_on_Si": 0.32, "share_of_its_oxygens_on_Hf": 0.28}, "Zr": {"effective_coordination_number": 5.59, "oxygen_bond_angstrom": 2.091, "share_of_its_oxygens_on_Si": 0.14, "share_of_its_oxygens_on_Hf": 0.55}}, "Si_O_Si_bridges": 42, "oxygens_on_one_Si": 12, "O_O_bonds": 0}, "structure_from_the_learned_potentials": {"cell_angstrom": [10.5, 10.5, 31.0], "elements": "O O Si O O O O Si Si O O Si O O O Si O O Si Si Si O O Si O O O Si O O Si Si O O O O O Si Si O O O Si Si O O Si O O Si O O O O O O O O O Si O Si Si O O O O Si Si O O Si Hf O O O Hf Hf O O O Hf O Hf O Hf Hf O O Hf Hf O O O O Hf O O O O Hf Hf O Hf Hf O O O O O O O O O Hf Hf Hf Hf O O O O O Hf O O Hf O O O O Hf O O O Hf Hf O O O Hf O O O O Nb O O O O O O O Zr Nb O O O Nb Zr O O Nb Nb O O Zr Zr O O O O Zr O O Zr O O O O O O Nb", "tags": "100010111010110001101101111100110011101101010001000101011110010100001000112212121111212222222122211212122112112211121222122111111112122211221221111111111111111111111111111111111111111", "positions_angstrom": [[9.667, 2.403, 10.868], [0.514, 7.755, 8.115], [7.578, 5.099, 6.153], [5.448, 2.96, 7.508], [5.616, 3.102, 14.13], [6.96, 9.418, 5.936], [8.592, 7.219, 12.044], [8.45, 1.795, 11.805], [2.612, 0.588, 9.527], [1.35, 4.02, 5.569], [0.164, 0.02, 11.135], [0.034, 3.964, 6.553], [1.309, 1.551, 9.408], [1.022, 0.173, 16.354], [3.249, 5.728, 5.799], [6.077, 6.374, 8.407], [7.47, 6.648, 5.58], [0.725, 7.226, 12.432], [10.375, 1.195, 10.03], [3.808, 7.034, 6.563], [5.946, 3.213, 12.566], [10.113, 6.284, 10.09], [5.039, 7.69, 5.734], [7.299, 1.199, 16.693], [2.126, 4.905, 13.765], [5.293, 10.326, 10.554], [7.407, 8.974, 10.481], [5.38, 6.085, 11.377], [6.71, 7.757, 7.84], [0.316, 5.029, 7.745], [6.762, 10.386, 9.888], [4.477, 0.594, 11.733], [4.504, 6.445, 7.937], [2.979, 3.756, 7.64], [2.968, 2.326, 14.83], [2.971, 0.412, 11.112], [7.528, 2.924, 12.434], [4.164, 3.02, 8.464], [9.97, 6.424, 11.714], [0.849, 9.762, 13.616], [4.05, 3.232, 5.316], [2.078, 5.945, 9.284], [5.555, 2.891, 5.901], [0.256, 0.498, 12.725], [9.461, 0.794, 8.747], [3.743, 1.508, 8.873], [9.966, 0.881, 7.218], [7.567, 1.01, 10.715], [0.534, 10.145, 6.905], [2.902, 4.169, 6.049], [2.411, 9.718, 8.644], [6.196, 6.189, 9.982], [6.595, 4.036, 5.389], [4.994, 2.15, 11.785], [0.008, 2.388, 6.941], [6.441, 7.299, 15.659], [10.056, 4.948, 12.415], [3.786, 6.14, 11.178], [5.895, 7.394, 12.206], [0.559, 6.25, 8.756], [9.084, 4.483, 5.988], [7.332, 8.25, 11.967], [1.488, 8.949, 7.559], [4.174, 4.053, 9.728], [8.576, 0.774, 6.408], [6.12, 1.372, 5.726], [6.996, 5.216, 7.689], [7.029, 0.372, 6.662], [2.97, 5.045, 10.288], [2.605, 8.134, 6.673], [6.599, 0.377, 8.286], [6.583, 7.89, 6.216], [1.724, 9.162, 20.08], [2.885, 9.146, 21.984], [6.419, 5.574, 25.676], [1.5, 0.326, 23.87], [4.284, 3.884, 21.6], [2.611, 9.073, 24.151], [7.907, 7.36, 20.128], [9.277, 3.825, 23.671], [5.408, 2.147, 21.586], [1.649, 1.993, 16.35], [4.018, 6.004, 17.321], [9.371, 3.799, 21.541], [3.977, 2.076, 25.64], [1.437, 5.542, 20.459], [0.025, 0.323, 25.257], [4.03, 0.327, 23.676], [9.226, 2.076, 25.631], [2.614, 2.076, 24.16], [7.861, 5.574, 24.148], [9.224, 5.579, 25.627], [6.421, 9.069, 25.676], [2.875, 2.111, 22.005], [1.168, 2.074, 25.684], [5.276, 0.321, 25.26], [4.028, 3.823, 23.676], [3.714, 9.084, 18.554], [0.262, 3.829, 20.077], [6.747, 3.822, 23.869], [4.162, 7.334, 21.535], [5.274, 7.321, 25.254], [9.18, 7.663, 16.83], [5.275, 3.822, 25.261], [7.863, 2.073, 24.153], [6.519, 1.562, 18.084], [2.889, 5.578, 22.06], [1.498, 3.824, 23.87], [8.072, 5.532, 21.911], [2.82, 3.92, 20.21], [9.275, 7.323, 23.664], [6.747, 0.323, 23.866], [0.073, 5.586, 21.952], [6.876, 6.006, 17.965], [6.815, 2.015, 20.126], [0.022, 3.824, 25.259], [6.778, 9.059, 20.26], [2.611, 5.576, 24.154], [1.167, 5.577, 25.678], [9.279, 0.328, 23.669], [10.466, 6.804, 19.722], [4.025, 7.322, 23.67], [6.42, 2.07, 25.68], [4.155, 0.352, 21.565], [0.217, 0.523, 19.651], [7.885, 3.776, 20.019], [9.456, 0.3, 21.506], [5.417, 5.599, 21.722], [4.722, 9.034, 16.241], [2.72, 0.44, 20.108], [2.578, 7.316, 20.25], [0.022, 7.324, 25.251], [8.156, 9.094, 22.002], [1.494, 7.324, 23.859], [3.977, 9.072, 25.626], [7.861, 9.073, 24.146], [6.776, 5.586, 20.168], [5.375, 9.058, 21.707], [6.745, 7.323, 23.858], [1.169, 9.071, 25.676], [9.418, 7.278, 21.495], [9.226, 9.075, 25.621], [3.976, 5.577, 25.631], [3.687, 1.013, 16.91], [1.789, 5.492, 18.347], [4.825, 10.353, 17.877], [6.418, 9.151, 18.216], [0.788, 8.789, 18.288], [0.124, 1.988, 21.776], [8.099, 2.037, 21.934], [8.408, 0.062, 16.832], [1.979, 4.102, 11.165], [8.008, 0.288, 20.046], [1.515, 2.18, 20.285], [1.591, 8.01, 13.949], [9.623, 5.145, 17.435], [7.128, 9.145, 13.297], [0.14, 9.03, 21.364], [7.918, 6.391, 16.415], [5.332, 8.892, 14.289], [5.374, 7.234, 19.782], [4.623, 10.469, 13.219], [4.677, 2.221, 15.479], [1.101, 3.866, 12.851], [10.192, 2.179, 17.376], [1.085, 1.872, 12.94], [3.606, 4.312, 18.26], [0.456, 6.836, 17.663], [1.127, 7.362, 15.586], [8.393, 5.02, 15.244], [7.879, 2.572, 16.068], [6.032, 0.703, 15.759], [10.158, 10.472, 17.712], [3.428, 8.065, 13.882], [5.356, 0.32, 19.861], [5.231, 7.442, 17.568], [9.168, 0.91, 12.978], [5.752, 4.733, 12.132], [4.732, 3.487, 16.75], [2.229, 2.741, 18.096], [0.4, 3.347, 15.174], [5.273, 4.061, 19.63], [9.448, 3.635, 16.298]]}, "structure_after_r2SCAN": {"cell_angstrom": [10.5, 10.5, 31.0], "elements": "O O Si O O O O Si Si O O Si O O O Si O O Si Si Si O O Si O O O Si O O Si Si O O O O O Si Si O O O Si Si O O Si O O Si O O O O O O O O O Si O Si Si O O O O Si Si O O Si Hf O O O Hf Hf O O O Hf O Hf O Hf Hf O O Hf Hf O O O O Hf O O O O Hf Hf O Hf Hf O O O O O O O O O Hf Hf Hf Hf O O O O O Hf O O Hf O O O O Hf O O O Hf Hf O O O Hf O O O O Nb O O O O O O O Zr Nb O O O Nb Zr O O Nb Nb O O Zr Zr O O O O Zr O O Zr O O O O O O Nb", "tags": "100010111010110001101101111100110011101101010001000101011110010100001000112212121111212222222122211212122112112211121222122111111112122211221221111111111111111111111111111111111111111", "positions_angstrom": [[9.604, 2.418, 10.862], [0.514, 7.755, 8.115], [7.578, 5.099, 6.153], [5.448, 2.96, 7.508], [5.32, 3.289, 13.903], [6.96, 9.418, 5.936], [8.412, 7.137, 11.958], [8.422, 1.749, 11.808], [2.558, 0.626, 9.48], [1.35, 4.02, 5.569], [0.236, 0.13, 11.131], [0.034, 3.964, 6.553], [1.28, 1.617, 9.329], [0.496, 0.472, 15.879], [3.249, 5.728, 5.799], [6.077, 6.374, 8.407], [7.47, 6.648, 5.58], [0.514, 7.398, 12.109], [10.369, 1.256, 10.018], [3.808, 7.034, 6.563], [5.955, 3.255, 12.424], [9.943, 6.25, 9.942], [5.039, 7.69, 5.734], [6.851, 1.586, 16.418], [1.802, 5.668, 13.643], [5.25, 10.308, 10.505], [7.387, 8.974, 10.403], [5.379, 6.122, 11.342], [6.71, 7.757, 7.84], [0.316, 5.029, 7.745], [6.736, 10.389, 9.866], [4.442, 0.704, 11.594], [4.504, 6.445, 7.937], [2.979, 3.756, 7.64], [2.547, 3.215, 14.541], [2.917, 0.514, 11.058], [7.509, 2.846, 12.527], [4.164, 3.02, 8.464], [9.829, 6.45, 11.551], [0.849, 9.685, 13.477], [4.05, 3.232, 5.316], [2.008, 5.882, 9.406], [5.555, 2.891, 5.901], [0.246, 0.517, 12.759], [9.461, 0.794, 8.747], [3.743, 1.508, 8.873], [9.966, 0.881, 7.218], [7.517, 1.014, 10.704], [0.534, 10.145, 6.905], [2.902, 4.169, 6.049], [2.411, 9.718, 8.644], [6.197, 6.245, 9.967], [6.595, 4.036, 5.389], [5.05, 2.224, 11.556], [0.008, 2.388, 6.941], [5.953, 7.495, 15.347], [10.061, 4.985, 12.281], [3.786, 6.11, 11.207], [5.788, 7.477, 12.138], [0.559, 6.25, 8.756], [9.084, 4.483, 5.988], [7.257, 8.284, 11.893], [1.488, 8.949, 7.559], [4.15, 4.051, 9.729], [8.576, 0.774, 6.408], [6.12, 1.372, 5.726], [6.996, 5.216, 7.689], [7.029, 0.372, 6.662], [2.96, 4.997, 10.364], [2.605, 8.134, 6.673], [6.599, 0.377, 8.286], [6.583, 7.89, 6.216], [1.099, 9.532, 19.731], [2.272, 9.535, 21.577], [5.804, 5.967, 25.264], [0.885, 0.719, 23.458], [3.685, 4.26, 21.202], [1.996, 9.466, 23.74], [7.317, 7.762, 19.736], [8.662, 4.217, 23.259], [4.784, 2.506, 21.23], [1.17, 2.28, 15.834], [3.517, 6.309, 16.898], [8.799, 4.19, 21.142], [3.362, 2.469, 25.228], [0.854, 5.917, 20.065], [-0.59, 0.715, 24.845], [3.415, 0.719, 23.264], [8.61, 2.468, 25.219], [1.999, 2.468, 23.749], [7.246, 5.966, 23.736], [8.609, 5.971, 25.215], [5.805, 9.462, 25.264], [2.249, 2.49, 21.58], [0.553, 2.467, 25.272], [4.66, 0.713, 24.849], [3.412, 4.216, 23.265], [3.161, 9.442, 18.043], [-0.312, 4.21, 19.666], [6.131, 4.214, 23.457], [3.571, 7.715, 21.131], [4.659, 7.714, 24.842], [8.692, 7.965, 16.393], [4.66, 4.215, 24.85], [7.248, 2.466, 23.742], [6.18, 2.043, 17.806], [2.287, 5.955, 21.643], [0.882, 4.217, 23.459], [7.478, 5.938, 21.518], [2.234, 4.277, 19.791], [8.66, 7.715, 23.253], [6.132, 0.715, 23.455], [-0.52, 5.957, 21.556], [6.363, 6.341, 17.652], [6.229, 2.437, 19.784], [-0.593, 4.216, 24.848], [6.194, 9.465, 19.883], [1.996, 5.968, 23.742], [0.552, 5.969, 25.266], [8.664, 0.72, 23.257], [9.908, 7.215, 19.353], [3.41, 7.714, 23.258], [5.805, 2.463, 25.268], [3.547, 0.747, 21.138], [-0.381, 0.885, 19.248], [7.323, 4.182, 19.658], [8.855, 0.687, 21.116], [4.812, 5.989, 21.34], [4.32, 9.327, 15.842], [2.12, 0.794, 19.678], [2.008, 7.707, 19.838], [-0.593, 7.716, 24.84], [7.548, 9.474, 21.607], [0.879, 7.717, 23.448], [3.362, 9.464, 25.214], [7.246, 9.465, 23.734], [6.197, 5.968, 19.802], [4.756, 9.463, 21.285], [6.13, 7.716, 23.447], [0.554, 9.463, 25.264], [8.824, 7.66, 21.094], [8.611, 9.467, 25.21], [3.36, 5.969, 25.22], [3.114, 1.325, 16.292], [1.247, 5.836, 17.973], [4.296, 10.676, 17.416], [5.866, 9.536, 17.834], [0.263, 9.156, 17.897], [-0.473, 2.374, 21.352], [7.504, 2.442, 21.551], [7.897, 0.381, 16.49], [2.098, 4.061, 11.39], [7.391, 0.672, 19.712], [0.914, 2.546, 19.856], [1.476, 7.864, 13.713], [9.053, 5.458, 17.128], [7.014, 9.24, 13.16], [-0.471, 9.425, 21.0], [7.458, 6.653, 16.107], [5.097, 8.965, 13.978], [4.785, 7.612, 19.386], [4.501, 10.674, 13.103], [4.214, 2.659, 15.226], [1.106, 4.146, 13.032], [9.772, 2.492, 16.931], [0.922, 1.934, 13.219], [3.042, 4.65, 17.87], [-0.033, 7.211, 17.273], [0.848, 7.521, 15.419], [7.952, 5.332, 14.874], [7.465, 2.898, 15.692], [5.507, 1.11, 15.616], [9.678, 10.82, 17.273], [3.296, 8.068, 13.558], [4.737, 0.736, 19.4], [4.713, 7.752, 17.205], [9.118, 0.811, 12.935], [5.927, 4.788, 11.998], [4.451, 3.803, 16.57], [1.746, 3.06, 17.606], [0.015, 3.858, 14.86], [4.71, 4.408, 19.291], [8.988, 3.99, 15.953]]}, "run_times": ["melt and quench of 2 cells with the learned potential PET-MAD, 64 runs (183 atoms): 2,606 to 5,944 s each on 4 vCPUs (AMD EPYC, Intel Xeon).", "r²SCAN relaxation, 127 runs (183 atoms): 111 to 763 s each on 16 vCPUs (AMD EPYC, Intel Xeon).", "HSE06 single point, 4 runs (183 atoms): 611 to 882 s each on 16 vCPUs (AMD EPYC, Intel Xeon)."]}